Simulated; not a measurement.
{"formula": "HfTiZnGa", "space_group": "I-4m2", "property": "Bader charges", "method": {"name": "r²SCAN, with Bader's analysis of the density", "program": "our DFT code", "known_error": "In our tests on over 100 crystals, our DFT code's and VASP's mean charges of an element differed by 0.01 e in the median, and by about 0.3 e at most, in perchlorates, where our DFT code's match a calculation with all the electrons."}, "notes": ["A Bader charge is not an oxidation state: in a salt it's usually smaller, and in an alloy it also counts how the atoms share the space.", "Our own script averages the atoms' charges, and gives any maximum of the density on a bond between two like atoms of a non-metal or metalloid to those atoms.", "Electrons between the atoms, as in an electride, count as an atom's unless the density has a maximum there.", "The values leave out spin–orbit coupling.", "The remaining notes are on the crystal's structure and ground state.", "r²SCAN can give a metal moments that are too large, or that the real one lacks, and can choose the wrong order."], "caution": "The crystal's structure or ground state is in some doubt; see the notes after the results.", "structure": {"cell": {"a": 4.133, "c": 7.809}, "sites": [["Hf", "2a", 0, 0, 0], ["Ti", "2b", 0, 0, 0.5], ["Zn", "2c", 0, 0.5, 0.25], ["Ga", "2d", 0, 0.5, 0.75]], "relaxed_in": "r²SCAN", "starting_structure": "a calculated one from the Alexandria database"}, "values": {"mean_charges_e": {"Hf": 0.98, "Ti": 0.99, "Zn": -0.87, "Ga": -1.1}, "mean_basin_volumes_Å3": {"Hf": 16.3, "Ti": 12.3, "Zn": 17.9, "Ga": 20.2}}, "ground_state": {"method": "r²SCAN", "program": "our DFT code", "energy_above_hull_meV_per_atom": 96, "magnetic_order": "antiferromagnetic"}, "notes_on_the_results": {"notes": ["The remaining notes are on the crystal's structure and ground state.", "In its magnetic order, a distortion strains the crystal by up to 0.4%, which is averaged out in the structure that is given."]}, "run_times": {"this_property": ["Our DFT code, r²SCAN single point with Bader charges (8 atoms, 720 k-points, spin-polarised): 53 s on 16 vCPUs (AMD EPYC)."]}}